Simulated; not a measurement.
{"formula": "Au6AlGe2", "space_group": "C2/m", "property": "relaxed structure and formation energy", "method": {"name": "r²SCAN", "program": "dft", "known_error": "On alloys and other crystals with few anions or none in our tests, it missed measured formation enthalpies by 0.05 eV per atom and volumes by 1.5% on average. Its competing phases and elements may have used any of our builds. Put on one zero, their energies agreed within 0.13 meV per atom in nine of ten, but about one magnetic run in fifty ended in another state."}, "notes": ["The values with spin–orbit coupling rest on a further run, with no atom moved. All the others leave it out.", "The hull is built from a list of measured and predicted phases of these elements, in the same method. Most of those were relaxed by a learned potential and then loosely by DFT, which in a few left the potential's cell as it was.", "In our tests the cohesive energies of 22 transition metals missed by 0.4 eV per atom on average, and a compound carries its elements' errors in proportion.", "The states at the Fermi level are averaged over about 0.1 eV.", "A label such as Au1 counts that element's sites, in the structure's order.", "The formation energy is relative to fcc Au, fcc Al and diamond Ge.", "Our list of phases has no other structure of this formula, so none was compared."], "values": {"formation_energy_eV_per_atom": -0.003, "energy_above_hull_meV_per_atom": 115, "cohesive_energy_eV_per_atom": 3.55, "band_gap_eV": 0.0, "states_at_fermi_level_per_eV_per_atom": 0.33, "unenhanced_sommerfeld_coefficient_mJ_per_K2_per_mol_of_atoms": 0.77, "density_g_per_cm3": 13.73, "volume_Å3_per_atom": 18.19, "magnetic_order": "none", "formation_energy_with_spin_orbit_eV_per_atom": -0.009, "band_gap_with_spin_orbit_eV": 0.0, "states_at_fermi_level_with_spin_orbit_per_eV_per_atom": 0.33, "dimensions_of_bonding": 3, "is_polar": false, "nearest_neighbours_Å": {"Au–Ge": 2.64, "Au–Al": 2.7}, "neighbours": {"Au1": "1 Al at 2.70 Å, 2 Ge at 2.73 and 2.74 Å and 8 Au at 2.80 to 3.09 Å", "Au2": "3 Ge (2 at 2.64 and 1 at 2.66 Å), 1 Al at 2.83 Å and 5 Au (2 at 2.90, 1 at 2.96 and 2 at 3.03 Å)", "Au3": "2 Al at 2.72 Å, 6 Au at 2.74 to 3.03 Å and 2 Ge at 3.04 Å", "Al": "8 Au (2 at 2.70, 4 at 2.72 and 2 at 2.83 Å) and 2 Ge at 2.82 Å", "Ge": "7 Au at 2.64 to 3.04 Å and 1 Al at 2.82 Å"}, "shortest_distances_of_other_pairs_Å": {"Ge–Ge": 3.3}, "lowest_mixture_of_other_formulas": [{"formula": "Au4Al", "space_group": "P2_13", "share_of_atoms": 0.556, "formation_energy_eV_per_atom": -0.212, "structure_is_from": "the Materials Project"}, {"formula": "Au", "share_of_atoms": 0.222}, {"formula": "Ge", "share_of_atoms": 0.222}], "energy_above_that_mixture_meV_per_atom": 115}, "structure": {"cell": {"a": 11.731, "b": 4.71, "c": 7.523, "beta": 128.02}, "sites": [["Au", "4i", 0.1552, 0, 0.8449], ["Au", "4i", 0.3045, 0, 0.336], ["Au", "4i", 0.4735, 0, 0.1537], ["Al", "2a", 0, 0, 0], ["Ge", "4i", 0.14, 0, 0.4675]], "relaxed_in": "r²SCAN", "before_relaxation": {"source": "a calculated one from the Alexandria database", "space_group": "C2/m", "cell": {"a": 11.345, "b": 4.85, "c": 7.771, "beta": 128.74}, "sites": [["Au", "4i", 0.1601, 0, 0.8597], ["Au", "4i", 0.3086, 0, 0.3335], ["Au", "4i", 0.4985, 0, 0.1769], ["Al", "2a", 0, 0, 0], ["Ge", "4i", 0.1478, 0, 0.4895]]}}, "notes_on_the_results": {"notes": ["DFT reaches this structure both by itself and after a learned potential has taken the relaxation's first steps. No distortion of lower symmetry was looked for, except any that an order of spins or orbitals brings, so the crystal may be unstable against one.", "No lower state came from starting with parallel or opposed spins."]}, "run_times": {"relaxation_and_ground_state": ["The learned potential PET-MAD, first guess at the structure, which DFT may not use (9 atoms): 16 s on 4 vCPUs (Intel Xeon).", "r²SCAN single point, 5 runs (9 atoms): from 10 s to 19 s (both of those: 240 k-points, light settings) on 4 vCPUs, summing to 63 s.", "r²SCAN single point, 9 runs: from 7 s (9 atoms, 240 k-points, spin-polarised, light settings) to 27 s (18 atoms, 120 k-points, spin-polarised, light settings) on 16 vCPUs, summing to 2.1 min.", "r²SCAN relaxation, 4 runs (9 atoms): from 12 s (240 k-points, 7 steps) to 26 s (576 k-points, 6 steps) on 16 vCPUs, summing to 66 s.", "r²SCAN single point with band energies (9 atoms, 288 k-points, bands at 386 k-points): 23 s on 16 vCPUs (Intel Xeon).", "r²SCAN single point with density of states (9 atoms, 144 k-points, 1,152-point k-mesh for the density of states): 14 s on 16 vCPUs (AMD EPYC).", "r²SCAN+SOC single point with density of states (9 atoms, 144 k-points, 1,152-point k-mesh for the density of states): 36 s on 16 vCPUs (AMD EPYC).", "Together these used 77 vCPU-minutes."]}}